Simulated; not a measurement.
{"formula": "Zr", "space_group": "P6_3/mmc", "property": "relaxed structure and ground state", "method": {"name": "r²SCAN+rVV10", "program": "dft", "in_general": "The crystal is relaxed with density functional theory in a plane-wave PAW code, using r²SCAN+rVV10, with spin. That is r²SCAN, a meta-GGA functional, with the nonlocal rVV10 term for dispersion forces. DFT starts from a learned potential's guess (PET-MAD or PET-OMat) where that lies near the starting structure, and from the starting structure too where the guess goes far. A few collinear magnetic orders are tried wherever a moment survives, and the relaxation keeps the starting symmetry unless such an order lowers it. All this is at 0 K, for perfectly ordered crystals, without zero-point energy, spin–orbit coupling or a Hubbard U."}, "values": {"volume_Å3_per_atom": 23.27, "density_g_per_cm3": 6.51, "formation_energy_eV_per_atom": 0.015, "cohesive_energy_eV_per_atom": 5.97, "band_gap_eV": 0.0, "magnetic_order": "none"}, "structure": {"cell": {"a": 3.234, "c": 5.137}, "sites": [["Zr", "2c", "1/3", "2/3", 0.25]], "relaxed_in": "r²SCAN+rVV10", "starting_structure": "a measured one from the Crystallography Open Database", "before_relaxation": {"space_group": "P6_3/mmc", "cell": {"a": 3.232, "c": 5.147}, "sites": [["Zr", "2c", "1/3", "2/3", 0.25]]}}, "measured": ["Measured at an unlisted temperature: a = 3.232 Å and c = 5.147 Å (Wyckoff, Crystal Structures, volume 1, 1963; COD 9008523). The relaxed volume is 0.1% smaller."], "notes_on_the_results": {"notes": ["Relaxed Zr: space group P6_3/mmc, 2 atoms in the primitive cell, 23.27 Å³ per atom, 6.51 g/cm³", "Neighbours: Zr has 12 Zr (6 at 3.18 and 6 at 3.23 Å) [anticuboctahedron].", "Formation energy: 0.015 eV per atom, from ω-Zr (space group P6/mmm, lower in r²SCAN+rVV10 than its usual form).", "Magnetism: no moments. No lower state came from starting with parallel spins.", "Band gap (r²SCAN+rVV10): none, so it is a metal. The density of states at the Fermi level, averaged over about 0.1 eV, is 0.76 per eV per atom."]}, "run_times": {"this_calculation": ["r²SCAN+rVV10 single point, 3 runs (2 atoms): from 2 s (1,352 k-points, light settings) to 7 s (245 k-points, spin-polarised) on 4 vCPUs (AMD EPYC), summing to 14 s.", "r²SCAN+rVV10 relaxation (2 atoms, 2,250 k-points, 5 steps): 16 s on 4 vCPUs (AMD EPYC).", "r²SCAN+rVV10 relaxation (2 atoms, 5,733 k-points, 5 steps): 8 s on 16 vCPUs (AMD EPYC).", "r²SCAN+rVV10 single point with band energies (2 atoms, 1,152 k-points, bands at 326 k-points): 5 s on 4 vCPUs (AMD EPYC).", "Together these used 4.5 vCPU-minutes."]}}